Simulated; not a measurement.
{"material": "amorphous SiO₂/largely crystalline HfO₂ with an oxide layer of 75% Pr and 25% Gd", "family": "dipole layers between amorphous silica and largely crystalline hafnia", "design": {"dopant": "Pr", "codopant": "Gd", "share": 25}, "added_cations_1e14_per_cm2": {"Gd": 1.81, "Pr": 5.44}, "method": "Learned potentials made this structure. NEP89 quenched the two films, and PET-MAD relaxed them, and then, with every mass set to 25 u, melted the middle of the stack at 5000 K, held it at 3200 K for 4.5 ps, cooled it to 1400 K in 9 ps and then to 100 K, and relaxed it. r²SCAN in VASP at 420 eV (PAW, Γ point, dipole correction) then relaxed it for up to 12 steps, towards 0.12 eV/Å. Atoms tagged 0 stayed where the potentials put them, and those tagged 2 moved as one body. A threshold shift is the vacuum step of a blank, which is the same stack with a layer of HfO₂, less this stack's. The learned potential is poor for open 4f shells, so it melted Y in place of Gd, and only the DFT relaxation tells the two apart. There Gd is trivalent, with its 4f electrons held in the core, so their levels are left out of the gap. The learned potential is poor for open 4f shells, so it melted La in place of Pr, and only the DFT relaxation tells the two apart. There Pr is trivalent, with its 4f electrons held in the core, so their levels are left out of the gap. Our DFT code has no PAW file of Eu, Gd or Yb with 4f in the core, so VASP calculated these cells. The undoped ones are our DFT code's.", "check_against_measurements": "This method missed its check: for six elements, differences between mean shifts were 0.32 V off, where 0.25 was allowed and predicting no change gives 0.44. That supports a large change's direction, and not its size. The other quantities are unchecked. Measured with Gd alone, in other stacks: about −0.35 V from a cap of unknown dose, though +0.11 V without the gate's silicon overlayer (Caraveo-Frescas et al., Applied Physics Letters, 2012). No measured shift was compared for Pr.", "limits": "There is no silicon channel, gate metal or fixed charge, and the layer was put at the interface by hand. The potentials have no explicit long-range electrostatics. PET-MAD's energies favour large dipoles more than r²SCAN's do, so it probably exaggerates differences between layers. The slab's free faces can set its gap. The melt's height is fixed by an assumed volume for each oxide, which the added thickness mostly repeats.", "note": "This is one small glass. Its step scatters from glass to glass by 0.6 to 1.2 V, depending on the layer, so only the mean of many is a prediction. A state's shares are of its weight inside VASP's PAW spheres, and another division would give other shares.", "caution": "Some of these results are doubtful; see the notes after them.", "zero_of_the_shifts": "The blank only adds HfO₂ to HfO₂, which should shift nothing, yet its vacuum step lies 0.26 ± 0.05 V from that of the stack with no layer, for an unknown cause. So the zero of these shifts is unsure by about that much, and those from the blank were mostly more negative than the measured ones.", "threshold_shift_of_all_cells_V": {"mean": -0.551, "standard_error": 0.065, "cells": 128, "mean_from_the_stack_with_no_layer": -0.287}, "r2SCAN": {"vacuum_step_hafnia_less_silica_eV": -1.928, "slab_gap_eV": 3.72, "highest_filled_state_shares": {"O": 0.95, "Si": 0.01, "Hf": 0.0, "Gd": 0.0, "Pr": 0.04}, "lowest_empty_state_shares": {"O": 0.13, "Si": 0.0, "Hf": 0.87, "Gd": 0.0, "Pr": 0.0}, "threshold_shift_V": 0.435, "largest_force_left_eV_per_angstrom": 0.357, "dopants": {"Gd": {"effective_coordination_number": 4.92, "oxygen_bond_angstrom": 2.276, "share_of_its_oxygens_on_Si": 0.36, "share_of_its_oxygens_on_Hf": 0.64}, "Pr": {"effective_coordination_number": 5.29, "oxygen_bond_angstrom": 2.392, "share_of_its_oxygens_on_Si": 0.57, "share_of_its_oxygens_on_Hf": 0.46}}, "Si_O_Si_bridges": 41, "oxygens_on_one_Si": 14, "O_O_bonds": 0}, "HSE06_on_that_structure": {"slab_gap_eV": 4.992}, "structure_from_the_learned_potentials": {"cell_angstrom": [10.5, 10.5, 29.0], "elements": "O Si Si O O Si Si O O Si O O Si O O O O O Si O O O O O O O O O Si O O Si O O O Si Si O O O Si O O O Si O O Si O O Si Si Si O Si O O O O Si O O Si Si Si O Si Si O O O O Hf Hf O Hf Hf O O O Hf Hf O O O O O O O O O O Hf O O O Hf Hf Hf O O O O O O Hf O Hf O O O O O O O O O Hf Hf Hf O O O Hf O O O Hf O O Hf Hf Hf O O Hf O O Hf O O Hf O Hf Gd O O O O O O Pr O Gd O Pr O O O Pr Pr Pr O Pr", "tags": "10001011111010010011000010101010111011110000100001011100011010100010011012111211221212221212222112122111222112121122222121111112121121222211112211111111111111111111", "positions_angstrom": [[10.43, 0.019, 10.073], [2.773, 7.508, 6.039], [5.548, 6.995, 6.843], [3.584, 1.217, 7.784], [2.819, 1.428, 10.369], [3.217, 6.475, 8.549], [9.806, 3.617, 9.65], [2.084, 3.628, 11.814], [2.794, 9.529, 9.593], [8.754, 8.399, 13.169], [5.958, 2.421, 9.987], [2.497, 7.604, 7.638], [6.647, 9.994, 14.403], [8.548, 8.969, 5.881], [0.393, 4.509, 6.617], [9.675, 8.987, 11.981], [6.854, 7.806, 7.355], [10.115, 5.268, 8.98], [3.499, 0.445, 9.236], [8.687, 6.804, 13.19], [9.142, 8.653, 8.451], [6.147, 5.694, 6.081], [2.276, 0.732, 5.651], [8.913, 0.657, 7.418], [3.633, 3.706, 9.799], [10.33, 0.14, 5.274], [1.195, 0.205, 12.599], [8.212, 4.478, 7.325], [10.327, 10.476, 11.752], [4.796, 1.503, 5.501], [8.701, 2.538, 9.009], [2.027, 4.667, 6.571], [5.589, 0.808, 12.017], [9.257, 1.024, 12.459], [2.997, 6.825, 10.102], [0.05, 9.358, 8.872], [5.276, 3.81, 9.541], [6.776, 9.156, 15.826], [9.421, 8.905, 14.583], [1.454, 6.593, 13.896], [6.69, 4.342, 6.782], [7.545, 0.778, 5.158], [4.416, 7.71, 5.887], [2.776, 3.269, 6.161], [6.027, 0.887, 10.504], [5.593, 3.934, 7.924], [2.401, 5.958, 5.603], [9.656, 5.201, 7.433], [9.346, 6.672, 6.822], [8.841, 3.186, 14.044], [8.824, 0.057, 5.886], [2.244, 2.99, 10.341], [2.65, 7.632, 13.473], [0.753, 8.137, 9.74], [1.202, 10.078, 5.979], [2.55, 5.073, 8.059], [4.798, 6.534, 8.203], [9.438, 3.952, 11.152], [4.994, 0.032, 9.598], [6.364, 1.635, 5.914], [5.63, 4.9, 10.659], [6.475, 1.238, 7.497], [8.855, 1.561, 13.946], [3.366, 1.736, 6.268], [7.773, 1.135, 8.48], [0.888, 9.844, 7.569], [2.215, 8.248, 10.391], [8.456, 7.984, 7.147], [6.737, 3.186, 5.67], [0.86, 3.005, 9.501], [7.451, 0.366, 9.86], [1.851, 8.677, 5.385], [4.646, 3.095, 19.673], [4.603, 2.2, 23.417], [1.477, 4.109, 15.447], [8.125, 3.325, 19.709], [1.044, 8.676, 19.708], [2.852, 1.051, 23.841], [4.012, 2.977, 13.981], [9.9, 9.939, 20.245], [2.85, 10.117, 22.313], [6.355, 10.116, 22.312], [10.045, 7.471, 19.549], [4.602, 3.452, 21.835], [0.434, 7.84, 16.632], [6.355, 8.743, 23.782], [9.853, 8.742, 23.793], [8.113, 8.704, 21.83], [6.323, 9.633, 20.056], [2.85, 6.304, 23.842], [0.495, 2.327, 17.952], [4.603, 0.728, 22.026], [9.85, 4.862, 22.318], [8.102, 5.98, 22.022], [6.353, 1.051, 23.84], [2.918, 9.935, 20.137], [8.346, 8.445, 19.742], [4.602, 7.45, 23.414], [3.097, 5.818, 18.524], [1.094, 8.704, 21.83], [8.105, 3.454, 21.833], [8.305, 9.801, 18.234], [9.805, 4.563, 20.17], [6.405, 1.926, 19.974], [1.101, 0.731, 22.024], [2.849, 4.863, 22.32], [4.601, 5.978, 22.027], [0.974, 3.515, 19.606], [6.32, 4.514, 20.091], [6.354, 3.492, 23.788], [2.618, 7.467, 19.574], [8.104, 0.731, 22.021], [4.933, 6.784, 19.022], [3.137, 6.542, 16.618], [1.101, 3.453, 21.838], [2.848, 8.743, 23.781], [6.352, 6.302, 23.84], [8.104, 2.198, 23.415], [6.352, 4.864, 22.317], [6.35, 5.592, 18.084], [4.603, 8.703, 21.83], [7.405, 0.933, 14.418], [2.778, 2.163, 19.443], [6.502, 0.553, 18.51], [1.086, 10.121, 18.189], [1.328, 4.956, 18.062], [8.124, 1.792, 18.095], [8.104, 7.45, 23.413], [2.906, 4.567, 20.187], [9.848, 3.49, 23.791], [9.843, 0.793, 18.671], [3.019, 0.588, 18.192], [1.099, 7.451, 23.414], [4.513, 4.322, 17.985], [9.849, 6.298, 23.842], [9.852, 10.112, 22.315], [9.852, 1.047, 23.842], [1.1, 5.979, 22.026], [4.467, 8.564, 19.731], [2.72, 8.83, 14.566], [4.526, 9.601, 17.992], [1.203, 6.127, 15.919], [2.852, 3.493, 23.793], [1.101, 2.197, 23.42], [3.291, 3.162, 15.949], [7.247, 9.051, 13.206], [4.069, 6.847, 13.62], [2.41, 8.305, 12.0], [5.026, 10.017, 14.354], [6.188, 6.41, 16.302], [9.884, 1.217, 15.196], [3.551, 0.782, 13.039], [2.668, 1.091, 16.3], [4.756, 8.0, 15.605], [9.749, 5.603, 15.617], [0.816, 9.895, 15.442], [7.945, 4.369, 17.955], [7.521, 7.126, 18.596], [4.855, 1.672, 18.018], [4.098, 4.738, 12.324], [10.023, 4.976, 12.968], [8.506, 7.508, 16.267], [9.809, 2.08, 20.138], [9.65, 3.427, 16.306]]}, "structure_after_r2SCAN": {"cell_angstrom": [10.5, 10.5, 29.0], "elements": "O Si Si O O Si Si O O Si O O Si O O O O O Si O O O O O O O O O Si O O Si O O O Si Si O O O Si O O O Si O O Si O O Si Si Si O Si O O O O Si O O Si Si Si O Si Si O O O O Hf Hf O Hf Hf O O O Hf Hf O O O O O O O O O O Hf O O O Hf Hf Hf O O O O O O Hf O Hf O O O O O O O O O Hf Hf Hf O O O Hf O O O Hf O O Hf Hf Hf O O Hf O O Hf O O Hf O Hf Gd O O O O O O Pr O Gd O Pr O O O Pr Pr Pr O Pr", "tags": "10001011111010010011000010101010111011110000100001011100011010100010011012111211221212221212222112122111222112121122222121111112121121222211112211111111111111111111", "positions_angstrom": [[10.462, 0.04, 10.036], [2.773, 7.508, 6.039], [5.548, 6.995, 6.843], [3.584, 1.217, 7.784], [2.817, 1.459, 10.403], [3.217, 6.475, 8.549], [9.823, 3.591, 9.604], [1.987, 3.804, 11.688], [2.754, 9.565, 9.544], [8.731, 8.316, 13.063], [5.951, 2.386, 9.996], [2.497, 7.604, 7.638], [6.54, 10.128, 14.331], [8.548, 8.969, 5.881], [0.393, 4.509, 6.617], [9.459, 9.057, 11.834], [6.854, 7.806, 7.355], [10.115, 5.268, 8.98], [3.488, 0.474, 9.237], [8.65, 6.734, 12.989], [9.142, 8.653, 8.451], [6.147, 5.694, 6.081], [2.276, 0.732, 5.651], [8.913, 0.657, 7.418], [3.663, 3.704, 9.791], [10.33, 0.14, 5.274], [1.047, 0.16, 12.656], [8.212, 4.478, 7.325], [10.239, 10.498, 11.684], [4.796, 1.503, 5.501], [8.688, 2.532, 8.982], [2.027, 4.667, 6.571], [5.604, 0.704, 12.004], [9.16, 1.098, 12.255], [3.001, 6.845, 10.101], [0.05, 9.358, 8.872], [5.309, 3.785, 9.529], [6.661, 9.66, 15.948], [9.551, 8.755, 14.426], [1.315, 6.654, 13.762], [6.69, 4.342, 6.782], [7.545, 0.778, 5.158], [4.416, 7.71, 5.887], [2.776, 3.269, 6.161], [6.028, 0.844, 10.492], [5.593, 3.934, 7.924], [2.401, 5.958, 5.603], [9.656, 5.201, 7.433], [9.346, 6.672, 6.822], [8.764, 3.258, 13.845], [8.824, 0.057, 5.886], [2.228, 3.037, 10.285], [2.549, 7.623, 13.328], [0.736, 8.115, 9.712], [1.202, 10.078, 5.979], [2.55, 5.073, 8.059], [4.798, 6.534, 8.203], [9.484, 3.858, 11.114], [4.972, 0.019, 9.588], [6.364, 1.635, 5.914], [5.699, 4.899, 10.602], [6.475, 1.238, 7.497], [8.75, 1.643, 13.722], [3.366, 1.736, 6.268], [7.773, 1.135, 8.48], [0.888, 9.844, 7.569], [2.203, 8.273, 10.324], [8.456, 7.984, 7.147], [6.737, 3.186, 5.67], [0.877, 2.979, 9.393], [7.448, 0.333, 9.84], [1.851, 8.677, 5.385], [4.736, 2.819, 19.169], [4.59, 2.008, 22.873], [1.208, 4.139, 14.953], [8.085, 3.079, 19.225], [0.981, 8.386, 18.898], [2.838, 0.86, 23.297], [3.925, 2.973, 13.739], [9.974, 9.727, 19.702], [2.836, 9.926, 21.769], [6.342, 9.924, 21.768], [10.004, 7.209, 19.298], [4.589, 3.261, 21.291], [0.633, 7.747, 16.88], [6.341, 8.551, 23.238], [9.839, 8.55, 23.249], [8.1, 8.513, 21.286], [6.289, 9.445, 19.379], [2.837, 6.112, 23.298], [0.51, 2.24, 17.493], [4.589, 0.536, 21.482], [9.837, 4.67, 21.774], [8.089, 5.789, 21.478], [6.34, 0.859, 23.296], [2.882, 9.775, 19.588], [8.384, 8.235, 19.295], [4.589, 7.259, 22.87], [3.159, 5.637, 18.149], [1.081, 8.513, 21.286], [8.091, 3.263, 21.289], [8.509, 9.515, 17.727], [9.8, 4.365, 19.628], [6.468, 1.762, 19.411], [1.088, 0.54, 21.48], [2.836, 4.672, 21.776], [4.588, 5.786, 21.483], [0.977, 3.358, 19.14], [6.305, 4.347, 19.604], [6.34, 3.301, 23.244], [2.618, 7.264, 19.162], [8.091, 0.54, 21.477], [4.939, 6.642, 18.52], [3.149, 6.246, 16.198], [1.088, 3.262, 21.294], [2.835, 8.552, 23.237], [6.339, 6.111, 23.296], [8.091, 2.006, 22.871], [6.339, 4.673, 21.773], [6.337, 5.421, 17.63], [4.59, 8.511, 21.286], [7.278, 1.053, 14.163], [2.831, 2.016, 18.901], [6.644, 0.266, 17.776], [1.099, 10.126, 17.633], [1.37, 4.803, 17.575], [8.194, 1.575, 17.571], [8.091, 7.259, 22.869], [2.856, 4.381, 19.7], [9.835, 3.299, 23.247], [9.892, 0.643, 18.205], [3.027, 0.438, 17.658], [1.086, 7.26, 22.87], [4.549, 4.124, 17.535], [9.836, 6.107, 23.298], [9.839, 9.921, 21.771], [9.839, 0.856, 23.298], [1.086, 5.787, 21.482], [4.396, 8.423, 19.205], [2.665, 8.771, 14.465], [4.157, 9.204, 17.364], [1.111, 6.089, 15.787], [2.839, 3.301, 23.249], [1.088, 2.006, 22.876], [3.04, 3.221, 15.64], [7.222, 8.906, 13.464], [3.955, 6.819, 13.379], [2.334, 8.405, 11.922], [4.945, 9.968, 14.223], [6.256, 6.425, 15.911], [9.75, 1.209, 14.957], [3.506, 0.781, 12.954], [2.645, 1.056, 15.772], [4.648, 7.963, 15.421], [9.664, 5.705, 15.533], [0.802, 9.986, 15.126], [7.839, 4.128, 17.49], [7.561, 6.874, 18.202], [4.904, 1.318, 17.556], [4.099, 4.784, 12.189], [10.135, 4.963, 12.856], [8.385, 7.52, 16.007], [9.801, 1.891, 19.68], [9.573, 3.415, 16.032]]}, "notes_on_the_results": {"known_limit": "Where our DFT code holds a lanthanide's 4f shell in the core, it uses pslibrary's PAW files with an added f projector. That projector was set by agreement with VASP, so a repeat in VASP isn't wholly independent. "}, "run_times": ["melt and quench of 2 cells with the learned potential PET-MAD, 64 runs (164 atoms): 1,934 to 5,823 s each on 4 vCPUs (AMD EPYC, Intel Xeon).", "r²SCAN relaxation in VASP, 128 runs (164 atoms): 898 to 4,539 s each on 16 vCPUs (AMD EPYC, Intel Xeon).", "HSE06 single point in VASP, 4 runs (164 atoms): 1,324 to 2,390 s each on 16 vCPUs (AMD EPYC, Intel Xeon)."]}